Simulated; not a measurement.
{"material": "amorphous Co₅₆Al₁₉W₁₄Zr₁₁", "nominal_atomic_percent": {"Al": 19.0, "Co": 56.0, "W": 14.0, "Zr": 11.0}, "how_its_cells_were_made": "The learned potential PET-OMat-S 1.0 cooled 4 melts of about 100 atoms (starting temperature 2300 to 2600 K) at 25 to 29 K/ps, with its pressure corrected to DFT's, to 45% of their starting temperature, and then to 300 K in a few ps. VASP, in r²SCAN at one k-point, with collinear spin from a ferromagnetic start, then relaxed each glass's atoms and volume at 0 K. So fast a quench leaves more disorder than a real glass has, and the composition may really crystallise or unmix.", "cell": "Number 4 of 4. One cell's values scatter about the glass's.", "atoms_in_the_cell": {"Al": 19, "Co": 57, "W": 14, "Zr": 11}, "structure": {"method": "A learned potential's quench, relaxed in r²SCAN by VASP.", "cubic_cell_side_angstrom": 11.026, "positions_angstrom": {"Al": [[2.41, 4.76, 5.52], [9.56, 3.51, 3.33], [3.71, 2.71, 1.39], [7.59, 0.7, 1.71], [10.77, 5.61, 1.78], [1.39, 0.63, 4.03], [5.85, 8.33, 10.01], [8.51, 8.58, 10.78], [2.37, 8.99, 2.67], [2.01, 8.56, 7.22], [6.55, 5.78, 0.65], [5.37, 1.12, 7.5], [2.01, 9.63, 0.0], [5.27, 6.04, 9.15], [10.97, 8.95, 9.52], [9.4, 7.39, 8.13], [6.42, 3.01, 1.02], [6.56, 8.29, 1.68], [2.4, 3.25, 10.18]], "Co": [[8.65, 6.92, 1.58], [6.26, 1.71, 5.26], [2.85, 5.6, 9.59], [2.7, 3.13, 3.64], [3.4, 9.68, 4.89], [5.16, 2.11, 3.15], [2.63, 7.47, 5.03], [4.53, 7.71, 3.11], [10.17, 6.79, 10.56], [6.75, 6.47, 3.33], [2.89, 6.28, 7.34], [7.8, 0.6, 7.0], [7.89, 10.93, 4.35], [2.85, 0.86, 0.07], [7.05, 7.54, 7.99], [9.57, 4.5, 5.95], [0.41, 4.76, 4.04], [3.26, 8.16, 9.41], [0.85, 1.39, 10.06], [7.84, 6.45, 9.81], [0.55, 4.82, 10.54], [9.18, 5.84, 3.92], [0.81, 6.71, 8.69], [3.25, 0.59, 2.52], [7.82, 4.61, 2.28], [6.3, 9.96, 8.23], [5.22, 0.82, 0.83], [7.63, 6.78, 5.69], [8.66, 9.83, 8.78], [0.91, 9.13, 4.96], [3.77, 10.33, 7.26], [9.0, 4.83, 0.26], [6.7, 3.1, 7.2], [2.57, 4.77, 0.95], [1.56, 10.95, 6.36], [6.29, 8.44, 4.6], [8.84, 2.63, 1.07], [5.86, 10.4, 5.83], [1.15, 0.1, 1.64], [4.65, 3.57, 5.06], [9.01, 2.94, 7.79], [4.65, 6.05, 4.84], [10.18, 10.92, 5.34], [2.37, 2.43, 6.22], [6.74, 10.21, 0.07], [0.27, 7.4, 3.39], [9.77, 5.12, 8.87], [8.61, 9.65, 1.88], [1.77, 10.34, 8.8], [10.68, 9.17, 7.05], [7.95, 5.2, 7.5], [7.43, 2.39, 3.3], [4.71, 4.44, 10.86], [5.82, 5.52, 6.78], [9.76, 1.08, 3.06], [4.34, 9.41, 0.87], [10.79, 10.03, 3.15]], "W": [[8.73, 2.09, 5.43], [0.24, 2.68, 5.24], [8.1, 9.3, 6.51], [10.04, 2.88, 10.05], [10.8, 8.5, 1.28], [7.11, 4.4, 4.8], [2.71, 1.39, 8.29], [4.91, 2.27, 9.9], [1.61, 7.0, 0.13], [4.15, 6.95, 0.69], [5.04, 4.68, 2.69], [4.43, 10.63, 9.67], [7.28, 4.01, 9.57], [3.91, 1.07, 5.11]], "Zr": [[4.87, 8.05, 6.8], [10.01, 0.14, 0.25], [5.44, 10.44, 3.14], [7.52, 1.16, 9.58], [0.82, 4.01, 7.9], [8.89, 8.38, 3.94], [10.44, 0.68, 7.91], [0.76, 2.75, 1.69], [4.08, 3.89, 7.72], [0.13, 6.69, 5.92], [2.42, 6.0, 2.98]]}}, "density": {"method": "The volume that VASP's r²SCAN gave after the learned potential's quench.", "known_error": "Against 31 measured amorphous metals it was 3% high on average, and its root-mean-square error in a change was 9%.", "g_per_cm3": 9.23}}